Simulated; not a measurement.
{"series": "Dopants on 1.56% of the O sites of Zn₂SnO₄ (7.7×10²⁰ cm⁻³)", "what_changes": "the dopant", "about": "These values are gathered from the members' own records, and the series may have further members that aren't given here. A pair of members is compared in the methods that have both. The methods disagree on it if two put it in opposite orders, each by more than any stated margin, and it's otherwise too close to tell if one is within that margin. Signs are counted likewise. A percentage is null where the mean size is within the margin. Agreement between methods doesn't show that they're right.", "quantities": [{"quantity": "free electrons for each dopant, with holes negative", "methods_and_checks": ["Plane-wave PAW calculations in VASP 6.6.1 (our patched build) of ordered supercells with the undoped lattice, on r²SCAN's structures (with rVV10 in a layered host), with no spin–orbit coupling. Our own script unfolds their bands onto the host's."], "members": [{"member": "H", "note": "It takes the site O 8d, beside 3 Zn and 1 Sn. In r²SCAN, TASK and LAK its effect on the Fermi level is uncertain.", "r²SCAN": 1.0, "TASK": 1.0, "LAK": 1.0}, {"member": "F", "note": "It takes the site O 8d, beside 3 Zn and 1 Sn. Another site or form lies close, and the other methods might prefer it.", "r²SCAN": 1.0, "TASK": 1.0, "LAK": 1.0}, {"member": "Cl", "note": "It takes the site O 8d, beside 3 Zn and 1 Sn.", "r²SCAN": 1.0, "TASK": 1.0, "LAK": 1.0}], "agreement": {"margin": 0.15, "all methods": {"on_each_member's_sign": {"agree": 3, "disagree": 0}, "on_each_pair's_order": {"agree": 0, "disagree": 0, "too_close_to_tell": 3}}, "TASK against r²SCAN": {"on_each_member's_sign": {"agree": 3, "disagree": 0}, "on_each_pair's_order": {"agree": 0, "disagree": 0, "too_close_to_tell": 3}, "mean_difference": 0.0, "mean_absolute_difference_as_percent_of_the_mean_size": 0.0, "mean_absolute_difference_in_changes_between_members_as_percent_of_their_mean_size": null}, "LAK against r²SCAN": {"on_each_member's_sign": {"agree": 3, "disagree": 0}, "on_each_pair's_order": {"agree": 0, "disagree": 0, "too_close_to_tell": 3}, "mean_difference": 0.0, "mean_absolute_difference_as_percent_of_the_mean_size": 0.0, "mean_absolute_difference_in_changes_between_members_as_percent_of_their_mean_size": null}}}, {"quantity": "the change in the gap between the host's band edges, at the undoped lattice, in eV", "methods_and_checks": ["Plane-wave PAW calculations in VASP 6.6.1 (our patched build) of ordered supercells with the undoped lattice, on r²SCAN's structures (with rVV10 in a layered host), with no spin–orbit coupling. Our own script unfolds their bands onto the host's. None of these functionals has the carriers' dynamical screening, which narrows a real doped crystal's gap, and only the hybrid has part of their exchange. The gap's narrowing by carriers missed our check: for Si in β-Ga₂O₃ and Zn in GaAs, HSE06 gave only about 12% of that inferred from measurements, and the meta-GGAs about 5%. It missed our check on the differences between one host's dopants. The array's shape matters. For 147 dopants in two shapes of cell, scaled to one concentration, r²SCAN's change of gap differed by a median of 0.012 eV (28% of it), and for one in ten by over 0.04 eV, or more than its own size. The edges are the host's own, at 0.56 of the way from Γ to Z and at Γ, and each is the mean of any states that the dopant splits, at one k-point of the cell. Its own states, a split-off one or another valley may lie further into the gap."], "members": [{"member": "H", "note": "It takes the site O 8d, beside 3 Zn and 1 Sn. In r²SCAN, TASK and LAK its effect on the Fermi level is uncertain.", "r²SCAN": 0.13, "TASK": 0.09, "LAK": 0.124}, {"member": "F", "note": "It takes the site O 8d, beside 3 Zn and 1 Sn. Another site or form lies close, and the other methods might prefer it.", "r²SCAN": -0.049, "TASK": -0.066, "LAK": -0.05}, {"member": "Cl", "note": "It takes the site O 8d, beside 3 Zn and 1 Sn.", "r²SCAN": 0.017, "TASK": -0.01, "LAK": 0.025}], "agreement": {"margin": 0.01, "all methods": {"on_each_member's_sign": {"agree": 2, "disagree": 0, "too_close_to_tell": 1}, "on_each_pair's_order": {"agree": 3, "disagree": 0}}, "TASK against r²SCAN": {"on_each_member's_sign": {"agree": 2, "disagree": 0, "too_close_to_tell": 1}, "on_each_pair's_order": {"agree": 3, "disagree": 0}, "mean_difference": -0.028, "mean_absolute_difference_as_percent_of_the_mean_size": 42.9, "mean_absolute_difference_in_changes_between_members_as_percent_of_their_mean_size": 12.8}, "LAK against r²SCAN": {"on_each_member's_sign": {"agree": 3, "disagree": 0}, "on_each_pair's_order": {"agree": 3, "disagree": 0}, "mean_difference": 0.000333, "mean_absolute_difference_as_percent_of_the_mean_size": 7.7, "mean_absolute_difference_in_changes_between_members_as_percent_of_their_mean_size": 7.8}}}, {"quantity": "the change in the gap once the lattice is free, in eV", "methods_and_checks": ["Plane-wave PAW calculations in VASP 6.6.1 (our patched build) of ordered supercells with the undoped lattice, on r²SCAN's structures (with rVV10 in a layered host), with no spin–orbit coupling. Our own script unfolds their bands onto the host's. None of these functionals has the carriers' dynamical screening, which narrows a real doped crystal's gap, and only the hybrid has part of their exchange. The gap's narrowing by carriers missed our check: for Si in β-Ga₂O₃ and Zn in GaAs, HSE06 gave only about 12% of that inferred from measurements, and the meta-GGAs about 5%. It missed our check on the differences between one host's dopants. The array's shape matters. For 147 dopants in two shapes of cell, scaled to one concentration, r²SCAN's change of gap differed by a median of 0.012 eV (28% of it), and for one in ten by over 0.04 eV, or more than its own size. The edges are the host's own, at 0.56 of the way from Γ to Z and at Γ, and each is the mean of any states that the dopant splits, at one k-point of the cell. Its own states, a split-off one or another valley may lie further into the gap. To that is added the undoped host's change of gap, in r²SCAN, under the strain that would free the doped cell."], "members": [{"member": "H", "note": "It takes the site O 8d, beside 3 Zn and 1 Sn. In r²SCAN, TASK and LAK its effect on the Fermi level is uncertain.", "r²SCAN": 0.108, "TASK": 0.068, "LAK": 0.102}, {"member": "F", "note": "It takes the site O 8d, beside 3 Zn and 1 Sn. Another site or form lies close, and the other methods might prefer it.", "r²SCAN": -0.074, "TASK": -0.092, "LAK": -0.075}, {"member": "Cl", "note": "It takes the site O 8d, beside 3 Zn and 1 Sn.", "r²SCAN": -0.033, "TASK": -0.06, "LAK": -0.025}], "agreement": {"margin": 0.01, "all methods": {"on_each_member's_sign": {"agree": 3, "disagree": 0}, "on_each_pair's_order": {"agree": 3, "disagree": 0}}, "TASK against r²SCAN": {"on_each_member's_sign": {"agree": 3, "disagree": 0}, "on_each_pair's_order": {"agree": 3, "disagree": 0}, "mean_difference": -0.0283, "mean_absolute_difference_as_percent_of_the_mean_size": 39.5, "mean_absolute_difference_in_changes_between_members_as_percent_of_their_mean_size": 12.1}, "LAK against r²SCAN": {"on_each_member's_sign": {"agree": 3, "disagree": 0}, "on_each_pair's_order": {"agree": 3, "disagree": 0}, "mean_difference": 0.000333, "mean_absolute_difference_as_percent_of_the_mean_size": 7.0, "mean_absolute_difference_in_changes_between_members_as_percent_of_their_mean_size": 7.7}}}, {"quantity": "the Fermi level's depth into the conduction band, in eV", "methods_and_checks": ["Plane-wave PAW calculations in VASP 6.6.1 (our patched build) of ordered supercells with the undoped lattice, on r²SCAN's structures (with rVV10 in a layered host), with no spin–orbit coupling. Our own script unfolds their bands onto the host's. The rise of the absorption edge, or of the Fermi level over the valence edge, missed our check: for 10 donors in oxides and GaN, HSE06's was always above the measured one, by a median of 0.24 eV, or 82%, and the meta-GGAs' by 0.23 to 0.29 eV. It had the right order in 39 of the 41 pairs of one lab's samples that differ by over 0.05 eV. Between two shapes of cell, for 120 donors and acceptors in r²SCAN, the dopant's effect on the Fermi level differed by a median of 0.006 eV (2% of its depth), and for one in ten by over 0.04 eV (9%). Its effect on the mass differed by under 4% of the mass for nine in ten."], "members": [{"member": "H", "note": "It takes the site O 8d, beside 3 Zn and 1 Sn. In r²SCAN, TASK and LAK its effect on the Fermi level is uncertain.", "r²SCAN": 0.818, "TASK": 0.732, "LAK": 0.803}, {"member": "F", "note": "It takes the site O 8d, beside 3 Zn and 1 Sn. Another site or form lies close, and the other methods might prefer it.", "r²SCAN": 0.958, "TASK": 0.879, "LAK": 0.936}, {"member": "Cl", "note": "It takes the site O 8d, beside 3 Zn and 1 Sn.", "r²SCAN": 0.961, "TASK": 0.882, "LAK": 0.938}], "agreement": {"margin": 0.03, "all methods": {"on_each_member's_sign": {"agree": 3, "disagree": 0}, "on_each_pair's_order": {"agree": 2, "disagree": 0, "too_close_to_tell": 1}}, "TASK against r²SCAN": {"on_each_member's_sign": {"agree": 3, "disagree": 0}, "on_each_pair's_order": {"agree": 2, "disagree": 0, "too_close_to_tell": 1}, "mean_difference": -0.0813, "mean_absolute_difference_as_percent_of_the_mean_size": 8.9, "mean_absolute_difference_in_changes_between_members_as_percent_of_their_mean_size": 4.9}, "LAK against r²SCAN": {"on_each_member's_sign": {"agree": 3, "disagree": 0}, "on_each_pair's_order": {"agree": 2, "disagree": 0, "too_close_to_tell": 1}, "mean_difference": -0.02, "mean_absolute_difference_as_percent_of_the_mean_size": 2.2, "mean_absolute_difference_in_changes_between_members_as_percent_of_their_mean_size": 5.6}}}, {"quantity": "the electrons' optical mass, in free electron masses", "methods_and_checks": ["Plane-wave PAW calculations in VASP 6.6.1 (our patched build) of ordered supercells with the undoped lattice, on r²SCAN's structures (with rVV10 in a layered host), with no spin–orbit coupling. Our own script unfolds their bands onto the host's. The masses missed our check against measured plasma energies: for 10 pairs of host and dopant, HSE06's median error was 32%, and the meta-GGAs' 19 to 34%. In HSE06, Mo in In₂O₃ got no mass, and counts as a miss. P in Ge was within 1%, Sn in In₂O₃ about 10% too light, C in GaAs 45% too heavy, and Nb in SrTiO₃ 65% too light. Two labs' masses for Al in ZnO themselves differ by a factor of 1.8. Between two shapes of cell, for 120 donors and acceptors in r²SCAN, the dopant's effect on the Fermi level differed by a median of 0.006 eV (2% of its depth), and for one in ten by over 0.04 eV (9%). Its effect on the mass differed by under 4% of the mass for nine in ten."], "members": [{"member": "H", "note": "It takes the site O 8d, beside 3 Zn and 1 Sn. In r²SCAN, TASK and LAK its effect on the Fermi level is uncertain.", "r²SCAN": 0.472, "TASK": 0.522, "LAK": 0.474}, {"member": "F", "note": "It takes the site O 8d, beside 3 Zn and 1 Sn. Another site or form lies close, and the other methods might prefer it.", "r²SCAN": 0.401, "TASK": 0.419, "LAK": 0.402}, {"member": "Cl", "note": "It takes the site O 8d, beside 3 Zn and 1 Sn.", "r²SCAN": 0.401, "TASK": 0.42, "LAK": 0.403}], "agreement": {"margin": 0.04, "all methods": {"on_each_member's_sign": {"agree": 3, "disagree": 0}, "on_each_pair's_order": {"agree": 2, "disagree": 0, "too_close_to_tell": 1}}, "TASK against r²SCAN": {"on_each_member's_sign": {"agree": 3, "disagree": 0}, "on_each_pair's_order": {"agree": 2, "disagree": 0, "too_close_to_tell": 1}, "mean_difference": 0.029, "mean_absolute_difference_as_percent_of_the_mean_size": 6.8, "mean_absolute_difference_in_changes_between_members_as_percent_of_their_mean_size": 45.1}, "LAK against r²SCAN": {"on_each_member's_sign": {"agree": 3, "disagree": 0}, "on_each_pair's_order": {"agree": 2, "disagree": 0, "too_close_to_tell": 1}, "mean_difference": 0.00167, "mean_absolute_difference_as_percent_of_the_mean_size": 0.4, "mean_absolute_difference_in_changes_between_members_as_percent_of_their_mean_size": 1.4}}}, {"quantity": "the electrons' optical mass over that of the undoped host's rigid bands with as many, less one, in %", "methods_and_checks": ["Plane-wave PAW calculations in VASP 6.6.1 (our patched build) of ordered supercells with the undoped lattice, on r²SCAN's structures (with rVV10 in a layered host), with no spin–orbit coupling. Our own script unfolds their bands onto the host's. Between two shapes of cell, for 120 donors and acceptors in r²SCAN, the dopant's effect on the Fermi level differed by a median of 0.006 eV (2% of its depth), and for one in ten by over 0.04 eV (9%). Its effect on the mass differed by under 4% of the mass for nine in ten."], "members": [{"member": "H", "note": "It takes the site O 8d, beside 3 Zn and 1 Sn. In r²SCAN, TASK and LAK its effect on the Fermi level is uncertain.", "r²SCAN": 18.0, "TASK": 26.0, "LAK": 19.0}, {"member": "F", "note": "It takes the site O 8d, beside 3 Zn and 1 Sn. Another site or form lies close, and the other methods might prefer it.", "r²SCAN": 1.0, "TASK": 1.0, "LAK": 1.0}, {"member": "Cl", "note": "It takes the site O 8d, beside 3 Zn and 1 Sn.", "r²SCAN": 1.0, "TASK": 1.0, "LAK": 1.0}], "agreement": {"margin": 8.0, "all methods": {"on_each_member's_sign": {"agree": 1, "disagree": 0, "too_close_to_tell": 2}, "on_each_pair's_order": {"agree": 2, "disagree": 0, "too_close_to_tell": 1}}, "TASK against r²SCAN": {"on_each_member's_sign": {"agree": 1, "disagree": 0, "too_close_to_tell": 2}, "on_each_pair's_order": {"agree": 2, "disagree": 0, "too_close_to_tell": 1}, "mean_difference": 2.67, "mean_absolute_difference_as_percent_of_the_mean_size": null, "mean_absolute_difference_in_changes_between_members_as_percent_of_their_mean_size": 47.1}, "LAK against r²SCAN": {"on_each_member's_sign": {"agree": 1, "disagree": 0, "too_close_to_tell": 2}, "on_each_pair's_order": {"agree": 2, "disagree": 0, "too_close_to_tell": 1}, "mean_difference": 0.333, "mean_absolute_difference_as_percent_of_the_mean_size": null, "mean_absolute_difference_in_changes_between_members_as_percent_of_their_mean_size": 5.9}}}, {"quantity": "the rise of the vertical absorption edge with electrons, at the undoped lattice, in eV", "methods_and_checks": ["Plane-wave PAW calculations in VASP 6.6.1 (our patched build) of ordered supercells with the undoped lattice, on r²SCAN's structures (with rVV10 in a layered host), with no spin–orbit coupling. Our own script unfolds their bands onto the host's. None of these functionals has the carriers' dynamical screening, which narrows a real doped crystal's gap, and only the hybrid has part of their exchange. The rise of the absorption edge, or of the Fermi level over the valence edge, missed our check: for 10 donors in oxides and GaN, HSE06's was always above the measured one, by a median of 0.24 eV, or 82%, and the meta-GGAs' by 0.23 to 0.29 eV. It had the right order in 39 of the 41 pairs of one lab's samples that differ by over 0.05 eV."], "members": [{"member": "H", "note": "It takes the site O 8d, beside 3 Zn and 1 Sn. In r²SCAN, TASK and LAK its effect on the Fermi level is uncertain.", "r²SCAN": 0.941, "TASK": 0.813, "LAK": 0.92}, {"member": "F", "note": "It takes the site O 8d, beside 3 Zn and 1 Sn. Another site or form lies close, and the other methods might prefer it.", "r²SCAN": 0.902, "TASK": 0.802, "LAK": 0.879}, {"member": "Cl", "note": "It takes the site O 8d, beside 3 Zn and 1 Sn.", "r²SCAN": 0.971, "TASK": 0.862, "LAK": 0.957}], "agreement": {"margin": 0.03, "all methods": {"on_each_member's_sign": {"agree": 3, "disagree": 0}, "on_each_pair's_order": {"agree": 1, "disagree": 0, "too_close_to_tell": 2}}, "TASK against r²SCAN": {"on_each_member's_sign": {"agree": 3, "disagree": 0}, "on_each_pair's_order": {"agree": 1, "disagree": 0, "too_close_to_tell": 2}, "mean_difference": -0.112, "mean_absolute_difference_as_percent_of_the_mean_size": 12.0, "mean_absolute_difference_in_changes_between_members_as_percent_of_their_mean_size": 40.6}, "LAK against r²SCAN": {"on_each_member's_sign": {"agree": 3, "disagree": 0}, "on_each_pair's_order": {"agree": 2, "disagree": 0, "too_close_to_tell": 1}, "mean_difference": -0.0193, "mean_absolute_difference_as_percent_of_the_mean_size": 2.1, "mean_absolute_difference_in_changes_between_members_as_percent_of_their_mean_size": 13.0}}}, {"quantity": "the lattice's mean linear strain over the dopants' density, in Å³", "methods_and_checks": ["r²SCAN in VASP 6.6.1 (our patched build): the stress of an ordered supercell, relaxed at the undoped lattice, over the host's stiffness. Against measured lattices, for 17 dopants in Si, Ge, diamond, GaAs, GaSb and two oxides, the median error in the strain over the dopants' density was 0.25 Å³, or 9%, with every sign right, which passed our check. In those oxides, Nb's in SrTiO₃ was 1% too large, and Sn's in In₂O₃ 37% too small. It has no layered host."], "members": [{"member": "H", "note": "It takes the site O 8d, beside 3 Zn and 1 Sn. In r²SCAN, TASK and LAK its effect on the Fermi level is uncertain.", "r²SCAN": 1.81}, {"member": "F", "note": "It takes the site O 8d, beside 3 Zn and 1 Sn. Another site or form lies close, and the other methods might prefer it.", "r²SCAN": 2.52}, {"member": "Cl", "note": "It takes the site O 8d, beside 3 Zn and 1 Sn.", "r²SCAN": 5.38}]}, {"quantity": "the scattering potential for electrons, in eV Å³", "methods_and_checks": ["Plane-wave PAW calculations in VASP 6.6.1 (our patched build) of ordered supercells with the undoped lattice, on r²SCAN's structures (with rVV10 in a layered host), with no spin–orbit coupling. Our own script unfolds their bands onto the host's. The array folds host states near the conduction edge onto each other, and the dopant's self-consistent potential mixes them. The scattering potential is the root-mean-square matrix element between those that first become nearly level, about 1.11 eV from the edge and 0.63 Å⁻¹ apart, times the cell's volume. Where a second band is nearly level at the same wavevector, the mean includes the element with it too, which may be zero by symmetry. In the Born approximation the rate of scattering between them goes as its square. It isn't a mobility, and says nothing of scattering between other states. It's left out where the dopant mixes them strongly with further levels. It hasn't been checked against measurements."], "members": [{"member": "H", "note": "It takes the site O 8d, beside 3 Zn and 1 Sn. In r²SCAN, TASK and LAK its effect on the Fermi level is uncertain.", "r²SCAN": 140.0, "TASK": 130.0, "LAK": 130.0}, {"member": "F", "note": "It takes the site O 8d, beside 3 Zn and 1 Sn. Another site or form lies close, and the other methods might prefer it.", "r²SCAN": 52.0, "TASK": 56.0, "LAK": 59.0}, {"member": "Cl", "note": "It takes the site O 8d, beside 3 Zn and 1 Sn.", "r²SCAN": 23.0, "TASK": 36.0, "LAK": 23.0}], "agreement": {"margin": 10.0, "all methods": {"on_each_member's_sign": {"agree": 3, "disagree": 0}, "on_each_pair's_order": {"agree": 3, "disagree": 0}}, "TASK against r²SCAN": {"on_each_member's_sign": {"agree": 3, "disagree": 0}, "on_each_pair's_order": {"agree": 3, "disagree": 0}, "mean_difference": 2.33, "mean_absolute_difference_as_percent_of_the_mean_size": 12.6, "mean_absolute_difference_in_changes_between_members_as_percent_of_their_mean_size": 19.7}, "LAK against r²SCAN": {"on_each_member's_sign": {"agree": 3, "disagree": 0}, "on_each_pair's_order": {"agree": 3, "disagree": 0}, "mean_difference": -1.0, "mean_absolute_difference_as_percent_of_the_mean_size": 7.9, "mean_absolute_difference_in_changes_between_members_as_percent_of_their_mean_size": 14.5}}}]}